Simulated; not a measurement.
{"formula": "Sr4Tl2N", "space_group": "I4_1/amd", "property": "relaxed structure and formation energy", "method": {"name": "r²SCAN", "program": "our DFT code", "known_error": "On alloys and other crystals with few anions or none in our tests, it missed measured formation enthalpies by 0.05 eV per atom and volumes by 1.5% on average. Its competing phases and elements may have used any of our builds. Put on one zero, their energies agreed within 0.13 meV per atom in nine of ten, but about one magnetic run in fifty ended in another state."}, "notes": ["A learned potential took the relaxation's first steps, and DFT finished it. No distortion of lower symmetry was looked for, except any that an order of spins or orbitals brings, so the crystal may be unstable against one.", "The values with spin–orbit coupling rest on a further run, with no atom moved. All the others leave it out. In our tests on six compounds, our DFT code and VASP differed by 0.01 eV per atom on average in the coupling's effect on the formation energy.", "The hull is built from a list of measured and predicted phases of these elements, in the same method. Most of those were relaxed by a learned potential and then loosely by DFT, which in a few left the potential's cell as it was.", "Without spin–orbit coupling, which lowers free atoms of Tl, Pb, Bi and Po, the cohesive energy is too high.", "The states at the Fermi level are averaged over about 0.1 eV.", "A label such as Sr1 counts that element's sites, in the structure's order.", "The formation energy is relative to fcc Sr (ferromagnetic in r²SCAN, unlike the real metal; the moments lower that metal by about 8 meV per Sr atom), hcp Tl and N₂ molecules.", "Our list of phases has no other structure of this formula, so none was compared."], "structure": {"origin_choice": 2, "cell": {"a": 5.242, "c": 30.538}, "sites": [["Sr", "8e", 0, 0.25, 0.1255], ["Sr", "8e", 0, 0.25, 0.7924], ["Tl", "8e", 0, 0.25, 0.286], ["N", "4a", 0, 0.75, 0.125]], "relaxed_in": "r²SCAN", "before_relaxation": {"source": "a calculated one, made by putting other elements into a structure from the Materials Project or the Crystallography Open Database and relaxing it with the learned potential PET-OMat", "space_group": "I4_1/amd", "origin_choice": 2, "cell": {"a": 5.297, "c": 30.645}, "sites": [["Sr", "8e", 0, 0.25, 0.1261], ["Sr", "8e", 0, 0.25, 0.7925], ["Tl", "8e", 0, 0.25, 0.2861], ["N", "4a", 0, 0.75, 0.125]]}}, "values": {"formation_energy_eV_per_atom": -0.603, "energy_above_hull_meV_per_atom": 0, "cohesive_energy_eV_per_atom": 2.91, "band_gap_eV": 0.0, "states_at_fermi_level_per_eV_per_atom": 0.45, "unenhanced_sommerfeld_coefficient_mJ_per_K2_per_mol_of_atoms": 1.06, "density_g_per_cm3": 6.12, "volume_Å3_per_atom": 29.97, "magnetic_order": "none", "formation_energy_with_spin_orbit_eV_per_atom": -0.633, "band_gap_with_spin_orbit_eV": 0.0, "states_at_fermi_level_with_spin_orbit_per_eV_per_atom": 0.46, "dimensions_of_bonding": 3, "is_polar": false, "nearest_neighbours_Å": {"Sr–N": 2.52, "Tl–Tl": 3.42}, "neighbours": {"Sr1": "2 N at 2.62 Å (179° apart), 8 Sr (2 at 3.63, 2 at 3.65 and 4 at 3.71 Å) and 4 Tl (2 at 3.77 and 2 at 3.79 Å)", "Sr2": "1 N at 2.52 Å, 6 Tl (2 at 3.55 and 4 at 3.71 Å) and 6 Sr (2 at 3.63, 2 at 3.65 and 2 at 3.69 Å)", "Tl": "2 Tl at 3.42 Å and 10 Sr at 3.55 to 3.79 Å [cuboctahedron]", "N": "6 Sr (2 at 2.52 and 4 at 2.62 Å) [NSr₆ octahedron]"}, "lowest_mixture_of_other_formulas": [{"formula": "Sr7Tl3N2", "space_group": "Cmmm", "share_of_atoms": 0.857, "formation_energy_eV_per_atom": -0.602, "structure_is_by_analogy": true}, {"formula": "SrTl", "space_group": "Pm-3m", "share_of_atoms": 0.143, "formation_energy_eV_per_atom": -0.518, "structure_is_from": "the Materials Project"}], "energy_above_that_mixture_meV_per_atom": -13}, "notes_on_the_results": {"notes": ["The relaxed crystal is itself among the listed phases, one built by analogy with a form of Sr₄In₂N.", "Weak moments appear on a coarse mesh of k-points, but the finest leaves only a net 0.14 μB in its cell of 14 atoms, which counts as a trace."]}, "run_times": {"relaxation_and_ground_state": ["The learned potential PET-MAD, first guess at the structure, which DFT may not use (14 atoms): 21 s on 4 vCPUs (Intel Xeon).", "Our DFT code, r²SCAN single point, 9 runs (14 atoms): from 9 s (25 k-points, spin-polarised) to 2.0 min (200 k-points, spin-polarised) on 4 vCPUs, summing to 5.4 min.", "Our DFT code, r²SCAN single point, 3 runs (spin-polarised): from 8 s (14 atoms, 128 k-points, light settings) to 19 s (14 atoms, 200 k-points) on 16 vCPUs (AMD EPYC), summing to 43 s.", "Our DFT code, r²SCAN single point (28 atoms, 64 k-points, spin-polarised, light settings): 3 s on one H100 GPU.", "Our DFT code, r²SCAN relaxation (14 atoms, 100 k-points, spin-polarised, 5 steps): 4 s on one H100 GPU.", "Our DFT code, r²SCAN relaxation (14 atoms, 100 k-points, spin-polarised, 5 steps): 42 s on 16 vCPUs (Intel Xeon).", "Our DFT code, r²SCAN single point with band energies (14 atoms, 128 k-points, bands at 91 k-points): 22 s on 16 vCPUs (AMD EPYC).", "Our DFT code, r²SCAN single point with density of states (14 atoms, 49 k-points, 392-point k-mesh for the density of states): 15 s on 4 vCPUs (AMD EPYC).", "Our DFT code, r²SCAN+SOC single point with density of states (14 atoms, 49 k-points, 392-point k-mesh for the density of states): 42 s on 16 vCPUs (Intel Xeon).", "Together these used 64 vCPU-minutes and 7 s of an H100."]}}